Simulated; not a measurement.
{"formula": "Sr3Pt2Bi3", "space_group": "Cmcm", "property": "electric field gradients and quadrupole couplings", "method": {"name": "r²SCAN+rVV10", "program": "dft", "known_error": "These runs use's own PAW data, which differ from the ground state's."}, "notes": ["Spin–orbit coupling is left out, which can move the gradients at and beside Pt and Bi. In our tests it moved some heavy elements' by next to nothing, and Bi's in Bi₂Se₃ by over half.", "We haven't compared a gradient at Pt with measurement, so the known error doesn't cover it."], "caution": "Some of these results are doubtful; see the notes after them.", "structure": {"cell": {"a": 4.793, "b": 11.669, "c": 16.133}, "sites": [["Sr", "4c", 0, 0.1336, 0.25], ["Sr", "8f", 0, 0.4144, 0.1103], ["Pt", "8f", 0, 0.3044, 0.6045], ["Bi", "4c", 0, 0.8335, 0.25], ["Bi", "8f", 0, 0.1329, 0.0321]], "relaxed_in": "r²SCAN+rVV10", "starting_structure": "a calculated one from the Alexandria database"}, "values": {"sites": {"Sr1": {"Vzz_1e21_V_per_m2": 3.15, "asymmetry": 0.04, "isotope": "87Sr", "quadrupole_coupling_size_MHz": 23.2, "highest_NQR_line_MHz": 3.87}, "Sr2": {"Vzz_1e21_V_per_m2": -2.77, "asymmetry": 0.3, "isotope": "87Sr", "quadrupole_coupling_size_MHz": 20.4, "highest_NQR_line_MHz": 3.37}, "Pt": {"Vzz_1e21_V_per_m2": 12.8, "asymmetry": 0.34}, "Bi1": {"Vzz_1e21_V_per_m2": 32.6, "asymmetry": 0.93, "Vzz_axis": "along c", "isotope": "209Bi", "quadrupole_coupling_size_MHz": 333, "highest_NQR_line_MHz": 51.4}, "Bi2": {"Vzz_1e21_V_per_m2": 53.2, "asymmetry": 0.4, "Vzz_axis": "along b", "isotope": "209Bi", "quadrupole_coupling_size_MHz": 543, "highest_NQR_line_MHz": 89.4}}}, "ground_state": {"method": "r²SCAN+rVV10", "program": "dft", "energy_above_hull_meV_per_atom": 20, "magnetic_order": "none"}, "notes_on_the_results": {"notes": ["The gradients are for atoms at rest. Vzz is the tensor's principal value of largest size. A coupling is the size of eQVzz/h, for the isotope's tabulated quadrupole moment Q (Stone, IAEA, INDC(NDS)-0833, 2021, and for Bi arXiv:2503.19488). A site's number counts its element's sites in the structure's order.", "By Löwdin's projections in the DFT code, Bi1's p orbital along the axis of Vzz holds 1.16 electrons, and the two across it 1.29 each on average; Bi2's p orbital along the axis of Vzz holds 0.98 electrons, and the two across it 1.21 each on average. These counts move charge from anions to cations, so they compare only between sites with like neighbours, and to about 0.03 electron. In our tests such counts followed large changes of a gradient, but not always those of about 10%.", "The gradient at Pt is what is left of large parts that cancel.", "At Sr1, Sr2 and Pt, a coarser mesh of k-points may change the gradient by up to a quarter, or by 0.04 × 10²¹ V/m² where it is small.", "Where the asymmetry is near 1, Vzz's sign and axis say little."]}, "run_times": {"this_property": ["r²SCAN+rVV10 single point with electric field gradients (16 atoms, 480 k-points): 3.3 min on 4 vCPUs (Intel Xeon).", "r²SCAN+rVV10 single point with electric field gradients on a coarser k-mesh as a check (16 atoms, 288 k-points): 72 s on 4 vCPUs (Intel Xeon).", "r²SCAN+rVV10 single point (16 atoms, 288 k-points): 32 s on 16 vCPUs (AMD EPYC).", "Together these used 27 vCPU-minutes."]}}